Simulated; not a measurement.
{"series": "A vacancy on O's site in SnO2, at each charge, as a scatterer of heat", "what_changes": "the charge", "about": "These values are gathered from the members' own records, and the series may have further members that aren't given here. A pair of members is compared in the methods that have both. The methods disagree on it if two put it in opposite orders, each by more than any stated margin, and it's otherwise too close to tell if one is within that margin. Signs are counted likewise. A percentage is null where the mean size is within the margin. Agreement between methods doesn't show that they're right.", "quantities": [{"quantity": "the thermal resistivity that 1e20 defects per cm³ add at 300 K, in m K/kW", "methods_and_checks": ["Each value is from VASP's force constants in that method, our T-matrix for one defect, and phono3py's Boltzmann equation, with our own sum over the three lowest branches. HSE06 and PBEsol take part of their force constants from r²SCAN, so the three aren't independent. Scattering by free carriers is left out, and for dopants that give them the measured added resistivity is typically four times r²SCAN's. For other impurities r²SCAN's is typically off by a factor of 1.6, either way. Both missed our pass mark of 1.5. Defects nearly always lower the conductivity, so the tally of signs says little here."], "members": [{"member": "a charge of +2", "r²SCAN": 8.19, "HSE06": 7.92, "PBEsol": 9.29}, {"member": "a charge of 0", "r²SCAN": 13.9, "HSE06": 13.8, "PBEsol": 18.5}], "agreement": {"all methods": {"on_each_member's_sign": {"agree": 2, "disagree": 0}, "on_each_pair's_order": {"agree": 1, "disagree": 0}}, "HSE06 against r²SCAN": {"on_each_member's_sign": {"agree": 2, "disagree": 0}, "on_each_pair's_order": {"agree": 1, "disagree": 0}, "mean_difference": -0.185, "mean_absolute_difference_as_percent_of_the_mean_size": 1.7, "mean_absolute_difference_in_changes_between_members_as_percent_of_their_mean_size": 3.0}, "PBEsol against r²SCAN": {"on_each_member's_sign": {"agree": 2, "disagree": 0}, "on_each_pair's_order": {"agree": 1, "disagree": 0}, "mean_difference": 2.85, "mean_absolute_difference_as_percent_of_the_mean_size": 25.8, "mean_absolute_difference_in_changes_between_members_as_percent_of_their_mean_size": 61.3}}}, {"quantity": "the fall in the conductivity, as a mean over directions, at 300 K with 1e20 defects per cm³, in per cent", "methods_and_checks": ["Each value is from VASP's force constants in that method, our T-matrix for one defect, and phono3py's Boltzmann equation, with our own sum over the three lowest branches. HSE06 and PBEsol take part of their force constants from r²SCAN, so the three aren't independent. Scattering by free carriers is left out, and for dopants that give them the measured added resistivity is typically four times r²SCAN's. For other impurities r²SCAN's is typically off by a factor of 1.6, either way. Both missed our pass mark of 1.5. Defects nearly always lower the conductivity, so the tally of signs says little here."], "members": [{"member": "a charge of +2", "r²SCAN": 28.0, "HSE06": 27.5, "PBEsol": 26.4}, {"member": "a charge of 0", "r²SCAN": 39.6, "HSE06": 39.9, "PBEsol": 41.7}], "agreement": {"margin": 1.0, "all methods": {"on_each_member's_sign": {"agree": 2, "disagree": 0}, "on_each_pair's_order": {"agree": 1, "disagree": 0}}, "HSE06 against r²SCAN": {"on_each_member's_sign": {"agree": 2, "disagree": 0}, "on_each_pair's_order": {"agree": 1, "disagree": 0}, "mean_difference": -0.1, "mean_absolute_difference_as_percent_of_the_mean_size": 1.2, "mean_absolute_difference_in_changes_between_members_as_percent_of_their_mean_size": 6.9}, "PBEsol against r²SCAN": {"on_each_member's_sign": {"agree": 2, "disagree": 0}, "on_each_pair's_order": {"agree": 1, "disagree": 0}, "mean_difference": 0.25, "mean_absolute_difference_as_percent_of_the_mean_size": 5.5, "mean_absolute_difference_in_changes_between_members_as_percent_of_their_mean_size": 31.9}}}]}